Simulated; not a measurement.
{"material": "amorphous Sb₅Se₈₇Te₈", "family": "infrared chalcogenide glasses", "design": {"base": "Se", "second": "Te", "second_percent": 8, "third": "Sb", "third_percent": 5, "fourth": null, "fourth_percent": 0}, "nominal_atomic_percent": {"Sb": 5.0, "Se": 87.0, "Te": 8.0}, "method": "One cell of this glass, which learned potentials quenched from the melt and DFT then relaxed. One cell's values scatter about the glass's. The melts were cooled under a load, which was chosen to bring six trial glasses near their measured densities. So fast a quench leaves more disorder than a real glass has, and the composition may really crystallise or unmix. The cells were relaxed in r²SCAN+rVV10 at one k-point, without spin, first by VASP and then more tightly by our DFT code, which moved this cell's atoms by up to 1.70 Å. The density, the neighbours, the spectrum and HSE06's levels are our DFT code's, of the cells as it left them. The moduli, the formation energy and any dielectric constant are VASP's, of the cells as VASP had left them. A cell counts as relaxed if no force is over 0.15 eV/Å. A learned potential proposes how the ions follow a strain or a field, and directions in which it slides are pinned. That can leave one cell's modulus a fifth too high. The moduli are Voigt's averages, an upper bound. Neighbours are counted within 0.4 Å of the sum of their covalent radii but not across four-membered rings, and their means are over the atoms. The mean bond length averages each kind of bond's median. The formation energy is from the elements' crystals and molecules, whose runs had their own cutoff and k-meshes, with no correction. The electrons' responses are plain r²SCAN's. The spectrum is our DFT code's, of independent electrons on a 2×2×2 mesh, with the empty bands raised by HSE06's shift. Tauc's line is fitted where α is 100,000 to 400,000 per cm. The index is at 1550 nm, from that spectrum alone. The index leaves out the defects' absorption, below the Tauc gap or under 0.25 eV in r²SCAN. From that cut up to the foot of the range of Tauc's fit, or to 0.2 eV above the cut if that is higher, ε₂ is capped by a curve of Tauc's form, (1 − cut/E)², which is scaled to meet the spectrum there, so that ε₂ falls to zero with no step. That shape is a choice. The cut, and the share of ε₂ that the cap keeps, are the whole glass's. A nearly gapless cell's index can be a fifth from the others'. In plain r²SCAN this cell's gap is 0.75 eV at Γ, but 0.63 eV on the spectrum's mesh, so a gap at Γ overstates its band gap.", "check_against_measurements": {"summary": "Against measurements on chalcogenide films and glasses, this method's mean error, and its root-mean-square error in a change, were: density 3% low and 4% (32 cases, and 1 with no value); Young's modulus 14% low and 20% (32 cases); index 7% high and 11% (18 cases); dielectric constant κ 4% high and 24% (8 cases, and 2 with no value); Tauc gap 22% low and 29% (27 cases). Over amorphous materials of all sorts, they were 1% high and 2% for 50 bond lengths, and 1% high and 13% for 53 coordination numbers. Between like materials the Tauc gap did no better than predicting no change. There were too few cases to judge dielectric constant κ. No formation energy or thermal conductivity was compared. The check didn't have the cap on the spectrum, or our DFT code's relaxation, spectra and levels, so the errors with those are untested.", "properties": {"density": {"bar": "met", "least_change_taken_as_resolved": "10%"}, "Young's modulus": {"bar": "missed, with an error in a change of 20%, against a bar of 13% and 44% for predicting no change", "least_change_taken_as_resolved": "22%"}, "refractive index": {"bar": "missed, with an error in a change of 11%, against a bar of 3.5% and 22% for predicting no change", "least_change_taken_as_resolved": "13%"}, "mean bond length": {"bar": "missed, with an error in a change of 2.7% among films, against a bar of 2% and 22% for predicting no change", "least_change_taken_as_resolved": "4%"}, "mean coordination number": {"bar": "missed, with an error in a change of 13% (15% among films), against a bar of 10% and 69% for predicting no change", "least_change_taken_as_resolved": "17%"}}, "failed": {"Tauc gap, between like materials": "an error in a change of 29%, against a bar of 9% and 24% for predicting no change"}}, "atoms_in_the_cell": {"Sb": 4, "Se": 85, "Te": 8}, "density_g_per_cm3": 4.541, "youngs_modulus_gpa": null, "mean_coordination": 2.082, "mean_bond_length_angstrom": 2.437, "formation_energy_ev_per_atom": 0.083, "refractive_index": 2.991, "tauc_gap_ev": 1.076, "bulk_modulus_gpa": null, "shear_modulus_gpa": null, "hse06_gap_between_levels_at_gamma_ev": 1.091, "failures": ["It gave no response to a field. As VASP had left it, its gap in r²SCAN is under 0.25 eV, which is too narrow for a finite field."], "structure_from_the_learned_potential": {"cubic_cell_side_angstrom": 14.473, "positions_angstrom": {"Sb": [[3.125, 0.926, 8.873], [8.415, 3.481, 12.831], [9.187, 5.697, 4.586], [4.052, 3.779, 12.037]], "Se": [[3.929, 13.238, 7.546], [6.901, 3.697, 9.674], [9.525, 11.226, 13.459], [9.143, 8.107, 3.485], [4.639, 4.232, 9.485], [5.989, 9.773, 13.199], [1.678, 3.042, 10.942], [8.074, 10.442, 7.249], [2.793, 3.534, 6.574], [8.789, 12.615, 2.692], [7.447, 0.885, 7.447], [13.479, 8.25, 0.565], [11.225, 10.831, 5.381], [3.704, 8.635, 5.157], [4.76, 8.219, 14.394], [5.798, 1.743, 6.059], [12.183, 2.418, 5.93], [4.364, 10.863, 11.878], [3.894, 9.333, 7.371], [11.732, 5.768, 7.537], [12.603, 11.304, 1.632], [0.668, 6.003, 12.719], [6.392, 4.925, 3.99], [2.303, 0.305, 0.866], [6.248, 4.11, 6.17], [1.293, 12.719, 1.363], [12.617, 3.996, 1.25], [8.236, 6.52, 6.869], [0.398, 6.755, 3.77], [1.408, 11.425, 13.855], [12.122, 10.093, 9.765], [11.857, 0.375, 0.858], [4.366, 7.118, 8.294], [0.877, 8.173, 13.626], [11.333, 14.356, 12.076], [5.372, 7.549, 10.396], [9.301, 1.431, 4.085], [12.417, 2.295, 14.101], [6.049, 4.515, 0.797], [0.728, 6.623, 7.364], [6.954, 10.761, 5.207], [1.593, 6.837, 9.519], [14.373, 8.802, 2.666], [12.161, 12.858, 3.31], [14.411, 3.3, 2.629], [5.771, 12.735, 8.915], [8.043, 12.746, 11.924], [2.658, 2.425, 4.491], [2.547, 13.707, 10.853], [10.905, 14.047, 9.866], [13.763, 0.94, 9.78], [8.209, 7.645, 1.335], [12.696, 11.754, 6.944], [10.067, 5.022, 11.463], [1.25, 11.304, 4.842], [9.935, 6.569, 0.22], [14.01, 6.414, 10.735], [6.517, 1.287, 9.714], [5.435, 12.822, 0.432], [2.695, 0.157, 5.04], [9.425, 4.314, 0.677], [3.706, 9.723, 1.462], [6.623, 5.38, 13.017], [11.7, 6.707, 5.383], [4.561, 0.141, 1.6], [7.855, 1.609, 1.138], [13.218, 1.696, 3.826], [10.793, 0.578, 5.791], [10.588, 10.215, 1.24], [0.234, 10.574, 6.889], [0.662, 0.567, 7.896], [8.914, 12.657, 9.841], [9.97, 9.176, 6.594], [2.358, 5.195, 1.008], [9.416, 9.279, 12.147], [5.485, 11.07, 2.063], [11.609, 8.68, 11.583], [3.947, 3.475, 0.846], [10.444, 2.115, 9.032], [7.472, 6.598, 10.329], [5.427, 10.563, 9.801], [7.748, 14.19, 4.069], [11.554, 3.41, 10.579], [9.626, 4.68, 7.549], [5.293, 1.629, 12.264]], "Te": [[14.274, 11.368, 10.377], [9.189, 14.159, 0.521], [2.842, 6.182, 3.381], [0.37, 4.089, 7.22], [0.851, 0.777, 11.879], [6.274, 8.389, 4.492], [13.644, 12.44, 12.831], [0.217, 13.616, 4.416]]}}, "structure_relaxed_by_dft": {"cubic_cell_side_angstrom": 14.432, "positions_angstrom": {"Sb": [[2.806, 0.987, 8.935], [8.816, 3.261, 13.114], [9.55, 6.054, 4.308], [3.217, 3.84, 12.082]], "Se": [[3.871, 12.986, 7.621], [6.637, 3.402, 10.071], [9.931, 11.138, 13.03], [9.32, 8.41, 3.169], [4.544, 4.44, 9.864], [6.564, 9.551, 13.342], [1.395, 2.655, 10.765], [8.371, 10.858, 7.121], [2.632, 3.767, 6.796], [8.397, 12.827, 2.578], [7.287, 14.358, 7.352], [13.435, 8.382, 1.078], [11.131, 10.946, 4.645], [3.557, 9.097, 5.62], [4.948, 8.093, 14.124], [5.442, 1.338, 6.744], [11.483, 1.795, 6.175], [5.617, 10.716, 11.512], [3.506, 9.493, 7.944], [11.508, 5.553, 7.462], [12.583, 11.892, 1.225], [0.117, 5.701, 13.255], [6.978, 3.344, 4.259], [2.325, 0.127, 0.532], [6.341, 3.472, 6.563], [1.24, 12.598, 1.248], [14.075, 3.871, 1.806], [8.139, 6.431, 6.469], [0.51, 6.515, 3.979], [1.582, 11.203, 13.727], [12.266, 11.126, 9.27], [11.941, 1.166, 0.482], [3.587, 7.319, 8.766], [0.664, 7.927, 13.895], [11.297, 0.252, 12.131], [5.72, 7.326, 10.066], [8.433, 1.541, 4.459], [14.06, 2.12, 0.225], [6.474, 4.717, 1.23], [0.229, 6.61, 7.867], [6.917, 11.082, 5.29], [0.899, 6.689, 10.113], [0.09, 8.693, 3.108], [12.066, 13.952, 2.221], [14.072, 2.806, 3.862], [5.913, 12.938, 8.742], [7.464, 14.244, 12.436], [2.795, 2.982, 4.544], [2.367, 13.352, 10.459], [10.369, 14.118, 10.124], [13.429, 0.532, 9.469], [8.542, 7.496, 1.111], [12.291, 12.535, 5.901], [9.996, 5.14, 11.289], [1.622, 11.768, 4.9], [10.385, 6.64, 14.375], [13.292, 6.027, 11.316], [5.517, 1.214, 10.578], [5.44, 12.53, 0.313], [2.936, 0.638, 4.754], [10.466, 4.354, 0.45], [3.741, 9.453, 1.318], [6.978, 5.13, 13.413], [11.817, 6.79, 5.433], [4.469, 14.328, 1.446], [7.811, 1.746, 0.838], [11.651, 2.555, 3.962], [10.483, 14.108, 6.118], [10.511, 10.742, 0.874], [0.123, 10.356, 6.083], [0.487, 0.356, 7.693], [8.306, 12.89, 10.809], [10.127, 9.543, 6.249], [2.961, 5.448, 1.043], [10.012, 9.248, 11.597], [5.413, 10.862, 2.017], [12.094, 9.069, 10.57], [4.392, 3.59, 1.247], [9.64, 1.961, 9.187], [8.177, 5.953, 10.041], [6.552, 9.466, 9.732], [6.956, 14.248, 3.629], [11.221, 3.374, 10.102], [9.449, 4.5, 6.942], [4.759, 1.871, 12.714]], "Te": [[0.277, 10.665, 8.641], [8.999, 14.061, 0.243], [2.977, 6.269, 3.487], [0.158, 4.097, 7.325], [0.293, 14.197, 11.651], [5.992, 8.751, 4.924], [14.042, 11.45, 12.127], [0.62, 14.019, 4.142]]}}, "structure_as_vasp_had_left_it": {"cubic_cell_side_angstrom": 14.4, "positions_angstrom": {"Sb": [[3.056, 0.974, 8.987], [8.521, 3.612, 12.844], [9.491, 5.917, 4.275], [3.847, 3.843, 12.257]], "Se": [[3.824, 12.94, 7.997], [6.881, 3.75, 9.902], [9.648, 11.299, 13.252], [9.204, 8.374, 3.296], [4.65, 4.442, 9.82], [5.94, 9.98, 12.827], [1.714, 2.953, 10.945], [8.049, 10.518, 7.054], [2.627, 3.55, 6.757], [8.703, 12.863, 2.755], [7.241, 14.375, 7.64], [13.471, 8.069, 0.629], [11.223, 10.91, 5.173], [3.61, 8.718, 4.698], [4.793, 8.374, 13.998], [5.434, 1.179, 6.582], [11.688, 1.876, 6.197], [4.492, 10.642, 11.042], [3.404, 9.035, 7.012], [11.523, 5.595, 7.441], [12.543, 11.322, 1.572], [0.711, 5.771, 12.765], [7.078, 3.221, 4.192], [2.247, 0.316, 0.788], [6.215, 3.384, 6.407], [1.241, 12.645, 1.303], [13.313, 4.216, 1.562], [8.085, 6.387, 6.408], [0.417, 6.432, 3.832], [1.392, 11.311, 13.711], [12.132, 10.026, 9.546], [12.207, 0.806, 0.736], [4.068, 6.998, 7.91], [0.996, 7.929, 13.676], [11.282, 0.326, 12.205], [5.649, 7.602, 9.814], [8.572, 1.472, 4.803], [12.843, 2.754, 14.076], [6.102, 5.266, 1.009], [0.405, 6.537, 7.381], [6.871, 10.838, 5.041], [1.321, 6.756, 9.522], [14.274, 8.496, 2.782], [12.128, 13.069, 3.043], [13.955, 2.689, 3.184], [5.851, 13.012, 9.15], [7.968, 12.853, 11.905], [2.763, 2.489, 4.649], [2.462, 13.637, 10.935], [10.963, 14.187, 9.988], [13.704, 1.085, 9.681], [8.418, 7.729, 1.128], [12.59, 12.059, 6.714], [10.012, 5.198, 11.308], [1.118, 11.42, 4.641], [10.251, 6.565, 0.25], [13.802, 6.25, 10.879], [6.226, 1.394, 10.335], [5.386, 12.859, 0.245], [2.738, 0.191, 5.125], [9.696, 4.317, 0.68], [3.703, 9.743, 1.252], [6.658, 5.515, 13.126], [11.749, 6.765, 5.371], [4.441, 0.111, 1.609], [7.781, 1.786, 1.044], [11.83, 1.766, 3.761], [10.562, 14.264, 6.444], [10.495, 10.39, 1.124], [0.161, 10.691, 6.756], [0.684, 0.38, 7.931], [8.997, 12.694, 9.893], [9.982, 9.314, 6.402], [2.342, 4.319, 1.171], [9.424, 9.345, 11.942], [5.522, 11.086, 1.803], [11.598, 8.671, 11.424], [4.555, 3.494, 1.292], [10.377, 2.098, 8.924], [7.693, 6.619, 9.769], [5.953, 10.081, 9.302], [7.176, 14.161, 3.885], [11.461, 3.58, 10.35], [9.44, 4.52, 7.033], [5.366, 1.735, 12.517]], "Te": [[14.261, 11.35, 10.108], [9.278, 14.355, 0.61], [2.806, 5.973, 3.157], [0.13, 4.006, 7.127], [0.645, 0.659, 11.945], [6.171, 8.517, 4.259], [13.637, 12.32, 12.64], [0.345, 13.761, 4.182]]}}, "notes_on_the_results": {"why_null": "Values of youngs_modulus_gpa, bulk_modulus_gpa and shear_modulus_gpa that aren't known to be sound are left out."}, "run_times": ["melt and quench on a learned NEP in LAMMPS, and an anneal on PET-MAD-S 1.6, 6 runs (97 to 103 atoms): 696 to 1,310 s each on 4 vCPUs (AMD EPYC, Intel Xeon).", "r²SCAN+rVV10 relaxation in our DFT code, 5 runs (97 to 103 atoms): 161 to 648 s each on 8 vCPUs (AMD EPYC, Intel Xeon).", "r²SCAN optical spectrum and HSE06 levels in our DFT code, 5 runs (97 to 103 atoms): 139 to 273 s each on 16 vCPUs (AMD EPYC)."]}